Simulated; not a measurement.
{"formula": "ZrSiTe", "space_group": "P4/nmm", "property": "electron–phonon coupling and superconductivity", "method": {"name": "Harmonic phonons and their coupling to the electrons by linear response in PBEsol, with spin–orbit coupling, and then the isotropic Eliashberg equations, with an assumed μ* of 0.13, the conventional value (arXiv:cond-mat/9604124), which we take at the phonons' root mean square energy", "program": "dft", "known_error": "In our tests on 11 heavy superconductors it gave 0.4 to 3.4 times the measured transition temperatures, and typically 0.8 times."}, "notes": ["The mesh of phonons stands for a supercell 11 Å wide. The electrons' smearing of 0.4 eV, with which the phonons were calculated, can hide a weak charge-density wave. For the sums over the Fermi surface, the phonons and their coupling were interpolated onto a much denser mesh.", "A transition temperature of zero means that none was found down to 0.1 K.", "It's in PBEsol since we don't run r²SCAN's linear response with spin–orbit coupling."], "caution": "Some of these results are doubtful; see the notes after them.", "structure": {"origin_choice": 2, "cell": {"a": 3.683, "c": 9.877}, "sites": [["Zr", "2c", 0.25, 0.25, 0.2156], ["Si", "2a", 0.75, 0.25, 0], ["Te", "2c", 0.25, 0.25, 0.6485]], "relaxed_in": "r²SCAN+rVV10", "starting_structure": "a measured one from the Crystallography Open Database"}, "values": {"electron_phonon_coupling_lambda": 0.09, "lambda_by_the_element_that_moves": {"Zr": 0.03, "Si": 0.04, "Te": 0.03}, "three_lowest_branches_share_of_lambda_percent": 25, "most_strongly_coupled_share_of_the_zone_that_gives_half_of_lambda_percent": 28, "superconducting_temperature_K": 0.0, "superconducting_temperature_at_other_mu_star_K": {"0.10": 0, "0.16": 0}, "superconducting_temperature_anisotropic_K": 0.0, "sommerfeld_coefficient_with_phonon_enhancement_mJ_per_K2_per_mol_of_formula_units": 0.71, "states_of_both_spins_at_fermi_level_per_eV_per_atom": 0.09, "plasma_energy_eV": 1.8, "root_mean_square_fermi_speed_1e6_m_per_s": 0.52, "coupling_weighted_logarithmic_mean_phonon_energy_meV": 19, "coupling_weighted_root_mean_square_phonon_energy_meV": 26, "lambda_times_mean_square_phonon_energy_meV2": 64, "phonon_energy_below_which_half_of_lambda_lies_meV": 26, "highest_phonon_energy_meV": 42}, "ground_state": {"method": "r²SCAN+rVV10", "program": "dft", "energy_above_hull_meV_per_atom": 0, "magnetic_order": "none"}, "notes_on_the_results": {"notes": ["The values aren't for the structure given, but for the one to which it relaxes again in PBEsol without dispersion forces or spin–orbit coupling, where its volume is 6.9% smaller, its cell's proportions change by 9% and its atoms move by up to 0.15 Å.", "The density of states is averaged over much less than 0.1 eV, and a mean over that range differs from it.", "With an eighth of the points on the mesh for the Fermi surface, λ comes out within 1%. The full mesh's density of states is within 3% of the converged one. The phonons' own mesh wasn't refined. At q = (0.5, 0, 0), q = (0.5, 0, 0.5), q = (0.5, 0.5, 0) and q = (0.5, 0.5, 0.5) in the reciprocal axes of the cell that is given, where a distortion would double the primitive cell, the phonons are merely interpolated, so an instability there could be missed.", "In PBEsol the crystal relaxed again to a c axis 8% shorter than the ground state's. So a difference from a value for the structure given may be partly the structure's."]}, "run_times": {"this_property": ["PBEsol single point (6 atoms, 72 k-points): 2 s on 4 vCPUs (Intel Xeon 6975P-C).", "PBEsol relaxation, 2 runs (6 atoms, 7 steps): 7 s (294 k-points) and 23 s (726 k-points) on 4 vCPUs (Intel Xeon).", "PBEsol+SOC DFPT electron–phonon coupling with its ground state, Boltzmann resistivity and Eliashberg equations (6 atoms, 486 k-points, 18-point q-mesh, 9,216-point fine k- and q-mesh): 16 min on 60 vCPUs (AMD EPYC).", "Together these used 16 vCPU-hours."]}}